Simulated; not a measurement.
{"series": "The cleavage of MAX-phase crystals on (1 0 -1 0)", "what_changes": "the crystal", "about": "These values are gathered from the members' own records, and the series may have further members that aren't given here. A pair of members is compared in the methods that have both. The methods disagree on it if two put it in opposite orders, each by more than any stated margin, and it's otherwise too close to tell if one is within that margin. Signs are counted likewise. A percentage is null where the mean size is within the margin. Agreement between methods doesn't show that they're right.", "quantities": [{"quantity": "the lowest relaxed work of separation, in J/m²", "methods_and_checks": ["The work of separation is the energy to part the crystal at a cut, per unit area, and so is the sum of the two new faces' energies. The rigid one moves the two sides apart with no atom relaxed, and the traction is its slope with the opening. r²SCAN relaxed a member in VASP 6.6.1 (a patched build), and any other functional is a single point on its structures, strained to its own lattice but for HSE06 and r²SCAN+rVV10. The main method missed its check against published measurements, most of them taken from abstracts or at second hand: Griffith's toughness was off by 64% (1.3 MPa√m) at the median of 12 measured planes of metallic crystals, and too low in 9, as plastic flow adds to the real one, and the order was right in 60% of the pairs whose measurements differ by over 30%. The plane of lowest toughness was one that is seen to cleave most readily in 36 of 47 crystals."], "members": [{"member": "Ti2AlC", "note": "No wider cell was searched. From either of two starts, a single point for PBEsol's value kept under half the moments of the state that it repeats, so it may be another magnetic state's. From either of two starts, a single point for RPBE's value kept under half the moments of the state that it repeats, so it may be another magnetic state's. r²SCAN gave the host's atoms at the faces moments of up to 0.18 μB, though the crystal isn't a magnet. It tends to overstate metals' magnetism.", "r2SCAN": 4.16, "PBEsol": 4.42, "RPBE": 3.56, "r2SCAN+rVV10": 4.62}, {"member": "Ti2AlN", "note": "No wider cell was searched.", "r2SCAN": 3.74, "PBEsol": 3.99, "RPBE": 3.08, "r2SCAN+rVV10": 4.23}, {"member": "V2AlC", "note": "No wider cell was searched. From either of two starts, a single point for PBEsol's value kept under half the moments of the state that it repeats, so it may be another magnetic state's. From either of two starts, a single point for RPBE's value kept under half the moments of the state that it repeats, so it may be another magnetic state's. r²SCAN+rVV10 gave no result. Its run crashed, or ran out of time or memory. r²SCAN gave the host's atoms at the faces moments of up to 0.92 μB, though the crystal isn't a magnet. It tends to overstate metals' magnetism.", "r2SCAN": 4.61, "PBEsol": 4.96, "RPBE": 3.91}], "agreement": {"margin": 0.03, "all methods": {"on_each_member's_sign": {"agree": 3, "disagree": 0}, "on_each_pair's_order": {"agree": 3, "disagree": 0}}, "PBEsol against r2SCAN": {"on_each_member's_sign": {"agree": 3, "disagree": 0}, "on_each_pair's_order": {"agree": 3, "disagree": 0}, "mean_difference": 0.287, "mean_absolute_difference_as_percent_of_the_mean_size": 6.9, "mean_absolute_difference_in_changes_between_members_as_percent_of_their_mean_size": 11.5}, "RPBE against r2SCAN": {"on_each_member's_sign": {"agree": 3, "disagree": 0}, "on_each_pair's_order": {"agree": 3, "disagree": 0}, "mean_difference": -0.653, "mean_absolute_difference_as_percent_of_the_mean_size": 15.7, "mean_absolute_difference_in_changes_between_members_as_percent_of_their_mean_size": 11.5}, "r2SCAN+rVV10 against r2SCAN": {"on_each_member's_sign": {"agree": 2, "disagree": 0}, "on_each_pair's_order": {"agree": 1, "disagree": 0}, "mean_difference": 0.475, "mean_absolute_difference_as_percent_of_the_mean_size": 12.0, "mean_absolute_difference_in_changes_between_members_as_percent_of_their_mean_size": 7.1}}}, {"quantity": "the rigid work of separation, in J/m²", "methods_and_checks": ["The work of separation is the energy to part the crystal at a cut, per unit area, and so is the sum of the two new faces' energies. The rigid one moves the two sides apart with no atom relaxed, and the traction is its slope with the opening. r²SCAN relaxed a member in VASP 6.6.1 (a patched build), and any other functional is a single point on its structures, strained to its own lattice but for HSE06 and r²SCAN+rVV10. The main method missed its check against published measurements, most of them taken from abstracts or at second hand: Griffith's toughness was off by 64% (1.3 MPa√m) at the median of 12 measured planes of metallic crystals, and too low in 9, as plastic flow adds to the real one, and the order was right in 60% of the pairs whose measurements differ by over 30%. The plane of lowest toughness was one that is seen to cleave most readily in 36 of 47 crystals."], "members": [{"member": "Ti2AlC", "note": "No wider cell was searched. From either of two starts, a single point for PBEsol's value kept under half the moments of the state that it repeats, so it may be another magnetic state's. From either of two starts, a single point for RPBE's value kept under half the moments of the state that it repeats, so it may be another magnetic state's. r²SCAN gave the host's atoms at the faces moments of up to 0.18 μB, though the crystal isn't a magnet. It tends to overstate metals' magnetism.", "r2SCAN": 4.41, "PBEsol": 4.66, "RPBE": 3.79, "r2SCAN+rVV10": 4.87}, {"member": "Ti2AlN", "note": "No wider cell was searched.", "r2SCAN": 4.04, "PBEsol": 4.3, "RPBE": 3.38, "r2SCAN+rVV10": 4.54}, {"member": "V2AlC", "note": "No wider cell was searched. From either of two starts, a single point for PBEsol's value kept under half the moments of the state that it repeats, so it may be another magnetic state's. From either of two starts, a single point for RPBE's value kept under half the moments of the state that it repeats, so it may be another magnetic state's. r²SCAN+rVV10 gave no result. Its run crashed, or ran out of time or memory. r²SCAN gave the host's atoms at the faces moments of up to 0.92 μB, though the crystal isn't a magnet. It tends to overstate metals' magnetism.", "r2SCAN": 5.07, "PBEsol": 5.54, "RPBE": 4.45}], "agreement": {"margin": 0.03, "all methods": {"on_each_member's_sign": {"agree": 3, "disagree": 0}, "on_each_pair's_order": {"agree": 3, "disagree": 0}}, "PBEsol against r2SCAN": {"on_each_member's_sign": {"agree": 3, "disagree": 0}, "on_each_pair's_order": {"agree": 3, "disagree": 0}, "mean_difference": 0.327, "mean_absolute_difference_as_percent_of_the_mean_size": 7.2, "mean_absolute_difference_in_changes_between_members_as_percent_of_their_mean_size": 21.4}, "RPBE against r2SCAN": {"on_each_member's_sign": {"agree": 3, "disagree": 0}, "on_each_pair's_order": {"agree": 3, "disagree": 0}, "mean_difference": -0.633, "mean_absolute_difference_as_percent_of_the_mean_size": 14.1, "mean_absolute_difference_in_changes_between_members_as_percent_of_their_mean_size": 3.9}, "r2SCAN+rVV10 against r2SCAN": {"on_each_member's_sign": {"agree": 2, "disagree": 0}, "on_each_pair's_order": {"agree": 1, "disagree": 0}, "mean_difference": 0.48, "mean_absolute_difference_as_percent_of_the_mean_size": 11.4, "mean_absolute_difference_in_changes_between_members_as_percent_of_their_mean_size": 10.8}}}, {"quantity": "the peak of the rigid traction, in GPa", "methods_and_checks": ["The work of separation is the energy to part the crystal at a cut, per unit area, and so is the sum of the two new faces' energies. The rigid one moves the two sides apart with no atom relaxed, and the traction is its slope with the opening. r²SCAN relaxed a member in VASP 6.6.1 (a patched build), and any other functional is a single point on its structures, strained to its own lattice but for HSE06 and r²SCAN+rVV10. The main method missed its check against published measurements, most of them taken from abstracts or at second hand: Griffith's toughness was off by 64% (1.3 MPa√m) at the median of 12 measured planes of metallic crystals, and too low in 9, as plastic flow adds to the real one, and the order was right in 60% of the pairs whose measurements differ by over 30%. The plane of lowest toughness was one that is seen to cleave most readily in 36 of 47 crystals."], "members": [{"member": "Ti2AlC", "note": "No wider cell was searched. From either of two starts, a single point for PBEsol's value kept under half the moments of the state that it repeats, so it may be another magnetic state's. From either of two starts, a single point for RPBE's value kept under half the moments of the state that it repeats, so it may be another magnetic state's. r²SCAN gave the host's atoms at the faces moments of up to 0.18 μB, though the crystal isn't a magnet. It tends to overstate metals' magnetism.", "r2SCAN": 31.1, "PBEsol": 32.1, "RPBE": 27.7, "r2SCAN+rVV10": 32.0}, {"member": "Ti2AlN", "note": "No wider cell was searched.", "r2SCAN": 30.3, "PBEsol": 31.2, "RPBE": 26.3, "r2SCAN+rVV10": 31.4}, {"member": "V2AlC", "note": "No wider cell was searched. From either of two starts, a single point for PBEsol's value kept under half the moments of the state that it repeats, so it may be another magnetic state's. From either of two starts, a single point for RPBE's value kept under half the moments of the state that it repeats, so it may be another magnetic state's. r²SCAN+rVV10 gave no result. Its run crashed, or ran out of time or memory. r²SCAN gave the host's atoms at the faces moments of up to 0.92 μB, though the crystal isn't a magnet. It tends to overstate metals' magnetism.", "r2SCAN": 38.2, "PBEsol": 39.6, "RPBE": 34.1}], "agreement": {"margin": 0.3, "all methods": {"on_each_member's_sign": {"agree": 3, "disagree": 0}, "on_each_pair's_order": {"agree": 3, "disagree": 0}}, "PBEsol against r2SCAN": {"on_each_member's_sign": {"agree": 3, "disagree": 0}, "on_each_pair's_order": {"agree": 3, "disagree": 0}, "mean_difference": 1.1, "mean_absolute_difference_as_percent_of_the_mean_size": 3.3, "mean_absolute_difference_in_changes_between_members_as_percent_of_their_mean_size": 6.3}, "RPBE against r2SCAN": {"on_each_member's_sign": {"agree": 3, "disagree": 0}, "on_each_pair's_order": {"agree": 3, "disagree": 0}, "mean_difference": -3.83, "mean_absolute_difference_as_percent_of_the_mean_size": 11.5, "mean_absolute_difference_in_changes_between_members_as_percent_of_their_mean_size": 8.9}, "r2SCAN+rVV10 against r2SCAN": {"on_each_member's_sign": {"agree": 2, "disagree": 0}, "on_each_pair's_order": {"agree": 1, "disagree": 0}, "mean_difference": 1.0, "mean_absolute_difference_as_percent_of_the_mean_size": 3.3, "mean_absolute_difference_in_changes_between_members_as_percent_of_their_mean_size": 25.0}}}, {"quantity": "Griffith's toughness at its least, in MPa√m", "methods_and_checks": ["The work of separation is the energy to part the crystal at a cut, per unit area, and so is the sum of the two new faces' energies. The rigid one moves the two sides apart with no atom relaxed, and the traction is its slope with the opening. r²SCAN relaxed a member in VASP 6.6.1 (a patched build), and any other functional is a single point on its structures, strained to its own lattice but for HSE06 and r²SCAN+rVV10. The main method missed its check against published measurements, most of them taken from abstracts or at second hand: Griffith's toughness was off by 64% (1.3 MPa√m) at the median of 12 measured planes of metallic crystals, and too low in 9, as plastic flow adds to the real one, and the order was right in 60% of the pairs whose measurements differ by over 30%. The plane of lowest toughness was one that is seen to cleave most readily in 36 of 47 crystals."], "members": [{"member": "Ti2AlC", "note": "No wider cell was searched. From either of two starts, a single point for PBEsol's value kept under half the moments of the state that it repeats, so it may be another magnetic state's. From either of two starts, a single point for RPBE's value kept under half the moments of the state that it repeats, so it may be another magnetic state's. r²SCAN gave the host's atoms at the faces moments of up to 0.18 μB, though the crystal isn't a magnet. It tends to overstate metals' magnetism.", "r2SCAN": 1.12}, {"member": "Ti2AlN", "note": "No wider cell was searched.", "r2SCAN": 1.1}, {"member": "V2AlC", "note": "No wider cell was searched. From either of two starts, a single point for PBEsol's value kept under half the moments of the state that it repeats, so it may be another magnetic state's. From either of two starts, a single point for RPBE's value kept under half the moments of the state that it repeats, so it may be another magnetic state's. r²SCAN+rVV10 gave no result. Its run crashed, or ran out of time or memory. r²SCAN gave the host's atoms at the faces moments of up to 0.92 μB, though the crystal isn't a magnet. It tends to overstate metals' magnetism.", "r2SCAN": 1.24}]}]}